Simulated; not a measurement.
{"formula": "LaYMg4", "space_group": "F-43m", "property": "relaxed structure and formation energy", "method": {"name": "r²SCAN", "program": "dft", "known_error": "On alloys and other crystals with few anions or none in our tests, it missed measured formation enthalpies by 0.05 eV per atom and volumes by 1.5% on average. Its competing phases and elements may have used any of our builds. Put on one zero, their energies agreed within 0.13 meV per atom in nine of ten, but about one magnetic run in fifty ended in another state."}, "notes": ["A learned potential took the relaxation's first steps, and DFT finished it. No distortion of lower symmetry was looked for, except any that an order of spins or orbitals brings, so the crystal may be unstable against one.", "The hull is built from a list of measured and predicted phases of these elements, in the same method. Most of those were relaxed by a learned potential and then loosely by DFT, which in a few left the potential's cell as it was.", "In our tests the cohesive energies of 22 transition metals missed by 0.4 eV per atom on average, and a compound carries its elements' errors in proportion.", "The states at the Fermi level are averaged over about 0.1 eV.", "The formation energy is relative to double hcp La, hcp Y (ferromagnetic in r²SCAN, unlike the real metal; the moments lower that metal by about 40 meV per Y atom) and hcp Mg.", "Our list of phases has no other structure of this formula, so none was compared.", "The relaxed crystal is itself among the listed phases, one from the Materials Project."], "structure": {"cell": {"a": 8.669}, "sites": [["La", "4a", 0, 0, 0], ["Y", "4c", 0.25, 0.25, 0.25], ["Mg", "16e", 0.6246, 0.6246, 0.6246]], "relaxed_in": "r²SCAN", "before_relaxation": {"source": "a calculated one from the Materials Project", "space_group": "F-43m", "cell": {"a": 8.666}, "sites": [["La", "4a", 0, 0, 0], ["Y", "4c", 0.25, 0.25, 0.25], ["Mg", "16e", 0.6249, 0.6249, 0.6249]]}}, "values": {"formation_energy_eV_per_atom": -0.124, "energy_above_hull_meV_per_atom": 15, "cohesive_energy_eV_per_atom": 2.61, "band_gap_eV": 0.0, "states_at_fermi_level_per_eV_per_atom": 0.99, "unenhanced_sommerfeld_coefficient_mJ_per_K2_per_mol_of_atoms": 2.32, "density_g_per_cm3": 3.31, "volume_Å3_per_atom": 27.15, "magnetic_order": "none", "dimensions_of_bonding": 3, "is_polar": false, "nearest_neighbours_Å": {"Mg–Mg": 3.06, "Y–Mg": 3.59, "La–Mg": 3.6}, "neighbours": {"La": "12 Mg at 3.60 Å and 4 Y at 3.75 Å", "Y": "12 Mg at 3.59 Å and 4 La at 3.75 Å", "Mg": "6 Mg (3 at 3.06 and 3 at 3.07 Å), 3 Y at 3.59 Å and 3 La at 3.60 Å [icosahedron]"}, "lowest_mixture_of_other_formulas": [{"formula": "LaMg3", "space_group": "Fm-3m", "share_of_atoms": 0.667, "formation_energy_eV_per_atom": -0.152, "structure_is_from": "the Materials Project"}, {"formula": "YMg", "space_group": "Pm-3m", "share_of_atoms": 0.333, "formation_energy_eV_per_atom": -0.112, "structure_is_from": "the Materials Project"}], "energy_above_that_mixture_meV_per_atom": 15}, "notes_on_the_results": {"notes": ["No lower state came from starting with parallel or opposed spins."]}, "run_times": {"relaxation_and_ground_state": ["The learned potential PET-MAD, first guess at the structure, which DFT may not use (6 atoms): 11 s on 4 vCPUs (AMD EPYC).", "r²SCAN single point, 8 runs: from 5 s (6 atoms, 6×6×6 k-mesh, light settings) to 20 s (12 atoms, 108 k-points, spin-polarised, light settings) on 4 vCPUs (AMD EPYC), summing to 93 s.", "r²SCAN relaxation (6 atoms, 6×6×6 k-mesh, 4 steps): 11 s on 4 vCPUs (AMD EPYC).", "r²SCAN single point with band energies (6 atoms, 7×7×7 k-mesh, bands at 68 k-points): 12 s on 4 vCPUs (AMD EPYC).", "Together these used 8.5 vCPU-minutes."]}}